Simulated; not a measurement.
{"formula": "V2O5", "space_group": "P-1", "property": "electric field gradients and quadrupole couplings", "method": {"name": "r²SCAN", "program": "dft", "known_error": "In our tests on 74 crystals, 83 quadrupole couplings of various elements lay typically 10% from the measured ones, and within 25% four times in five, though small ones can be far off."}, "notes": ["The gradients are for atoms at rest. Vzz is the tensor's principal value of largest size. A coupling is the size of eQVzz/h, for the isotope's tabulated quadrupole moment Q (Stone, IAEA, INDC(NDS)-0833, 2021). A site's number counts its element's sites in the structure's order.", "The remaining notes are on the crystal's structure and ground state.", "A crystal with this formula and space group has been made, but this one began from another, predicted structure, and needn't have the same arrangement of atoms.", "In our tests on thirteen oxides of pentavalent V, the gap in r²SCAN was from 13% narrower than the measured one to 30% wider, and more often wider."], "caution": "The crystal's structure or ground state is in some doubt; see the notes after the results.", "structure": {"cell": {"a": 5.143, "b": 5.467, "c": 6.927, "alpha": 101.28, "beta": 93.96, "gamma": 89.91}, "sites": [["V", "2i", -0.0011, 0.4672, 0.3023], ["V", "2i", 0.2831, 0.1378, 0.0237], ["O", "2i", 0.0463, 0.8349, 0.8626], ["O", "2i", 0.1124, 0.3063, 0.7997], ["O", "2i", 0.2173, 0.5778, 0.522], ["O", "2i", 0.3458, 0.413, 0.1658], ["O", "2i", 0.4568, 0.9364, 0.1495]], "relaxed_in": "r²SCAN", "starting_structure": "a calculated one from the Open Quantum Materials Database"}, "values": {"sites": {"V1": {"Vzz_1e21_V_per_m2": 3.82, "asymmetry": 0.54, "Vzz_axis": "at 65° to its shortest bond (to O)", "isotope": "51V", "quadrupole_coupling_size_MHz": 4.81, "highest_NQR_line_MHz": 0.998}, "V2": {"Vzz_1e21_V_per_m2": -5.85, "asymmetry": 0.11, "Vzz_axis": "at 34° to its shortest bond (to O)", "isotope": "51V", "quadrupole_coupling_size_MHz": 7.35, "highest_NQR_line_MHz": 1.57}, "O1": {"Vzz_1e21_V_per_m2": -3.21, "asymmetry": 0.58, "isotope": "17O", "quadrupole_coupling_size_MHz": 1.99, "highest_NQR_line_MHz": 0.563}, "O2": {"Vzz_1e21_V_per_m2": 3.05, "asymmetry": 0.31, "isotope": "17O", "quadrupole_coupling_size_MHz": 1.89, "highest_NQR_line_MHz": 0.556}, "O3": {"Vzz_1e21_V_per_m2": -4.02, "asymmetry": 0.64, "isotope": "17O", "quadrupole_coupling_size_MHz": 2.49, "highest_NQR_line_MHz": 0.699}, "O4": {"Vzz_1e21_V_per_m2": 3.4, "asymmetry": 0.33, "isotope": "17O", "quadrupole_coupling_size_MHz": 2.1, "highest_NQR_line_MHz": 0.618}, "O5": {"Vzz_1e21_V_per_m2": -3.9, "asymmetry": 0.48, "isotope": "17O", "quadrupole_coupling_size_MHz": 2.41, "highest_NQR_line_MHz": 0.695}}}, "ground_state": {"method": "r²SCAN", "program": "dft", "energy_above_hull_meV_per_atom": 100, "magnetic_order": "none"}, "notes_on_the_results": {"notes": ["By Löwdin's projections, V1's d orbitals hold 3.22 electrons, and dxy + dx²−y² − (dxz + dyz)/2 − dz² is +0.10, with z along the axis of Vzz; V2's d orbitals hold 3.20 electrons, and dxy + dx²−y² − (dxz + dyz)/2 − dz² is −0.15, with z along the axis of Vzz. These counts move charge from anions to cations, so they compare only between sites with like neighbours, and to about 0.03 electron. A positive imbalance makes Vzz more positive, but uneven p orbitals, which aren't counted, often outweigh it.", "The remaining notes are on the crystal's structure and ground state.", "The crystal lies 100 meV per atom above another structure of this formula, one from our own calculations in space group P4/n.", "Another structure of this formula, a measured one (COD 2020756) in space group Pmmn, lies 88 meV per atom below the crystal."]}, "run_times": {"this_property": ["r²SCAN single point with electric field gradients (14 atoms, 196 k-points): 10 s on 16 vCPUs (AMD EPYC).", "r²SCAN single point (14 atoms, 196 k-points): 13 s on 16 vCPUs (AMD EPYC).", "Together these used 6.1 vCPU-minutes."]}}